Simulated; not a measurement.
{"formula": "In6S7", "space_group": "P2_1/m", "property": "the gap and the moments in a hybrid functional", "method": {"name": "a hybrid functional, starting from the crystal as relaxed in r²SCAN", "program": "dft", "settings": {"hybrid": "B3LYP"}, "run_in": "B3LYP", "as_run": ["The DFT code calculated the crystal as relaxed in r²SCAN, with no atom moved, in B3LYP, which has 20% exact exchange at every range, with parameters fitted to molecules."], "in_general": "Bands and any moments are made self-consistent in the hybrid from the ground state's magnetic order, with atoms held and without spin–orbit coupling. The less a crystal screens, the more exact exchange it needs. In our tests against 125 nonmagnetic solids' measured gaps, HSE06 was mostly nearer where PBE0 gave under 5 eV, which averaged 0.5 too wide. PBE0 was nearer above. Beyond 6.5 eV both fell short. The DFT code gives the levels and the moments, and our own scripts find the band edges among them."}, "notes": ["The DFT code calculated the crystal as relaxed in r²SCAN, with no atom moved, in B3LYP, which has 20% exact exchange at every range, with parameters fitted to molecules."], "values": {"band_gap_by_B3LYP_in_eV": 1.24}, "structure": {"cell": {"a": 9.168, "b": 3.906, "c": 17.39, "beta": 101.98}, "sites": [["In", "2e", 0.0239, 0.25, 0.1035], ["In", "2e", 0.0711, 0.25, 0.6238], ["In", "2e", 0.327, 0.25, 0.9689], ["In", "2e", 0.4719, 0.25, 0.7768], ["In", "2e", 0.6442, 0.25, 0.4531], ["In", "2e", 0.8172, 0.25, 0.6875], ["S", "2e", 0.1163, 0.25, 0.8485], ["S", "2e", 0.1671, 0.25, 0.4971], ["S", "2e", 0.2381, 0.25, 0.2286], ["S", "2e", 0.537, 0.25, 0.0894], ["S", "2e", 0.5583, 0.25, 0.5898], ["S", "2e", 0.7511, 0.25, 0.324], ["S", "2e", 0.8313, 0.25, 0.9675]], "relaxed_in": "r²SCAN", "starting_structure": "a measured one from the Crystallography Open Database"}, "notes_on_the_results": {"notes": ["Band gap (B3LYP): 1.24 eV, direct, at the zone-boundary point k = (0, 0, 0.5). r²SCAN's own gap is 0.46 eV, and direct. Here k is in the reciprocal axes of the conventional cell."]}, "run_times": {"this_calculation": ["B3LYP single point (26 atoms, 30 k-points): 47 s on 32 vCPUs (Intel Xeon).", "B3LYP single point with band energies (26 atoms, 30 k-points, bands at 4 k-points): 67 s on 32 vCPUs (AMD EPYC).", "Together these used 61 vCPU-minutes."]}}